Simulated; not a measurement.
{"formula": "Y3PS6", "space_group": "Cmc2_1", "property": "band gap under pressure", "method": {"name": "r²SCAN, from cells of slightly less and more volume with the shape and atoms relaxed, at 0 K", "program": "dft", "known_error": "In our tests of r²SCAN on nine mostly stiff crystals without moments, the gap's dE/d ln V was on average 1.0 eV from the measured one and its dE/dP 7 meV per GPa, though a soft crystal's error per GPa can be many times that."}, "notes": ["The remaining notes are on the crystal's structure and ground state.", "The gap in r²SCAN is typically 20 to 30% too narrow, by our tests."], "caution": "Some of these results are doubtful; see the notes after them.", "values": {"gap_slope_with_pressure_meV_per_GPa": -11.3, "gap_slope_with_log_volume_eV": 0.6, "least_direct_gap_slope_with_log_volume_eV": 2.36, "hydrostatic_bulk_modulus_GPa": 53.2}, "structure": {"cell": {"a": 10.491, "b": 12.96, "c": 7.002}, "sites": [["Y", "4a", 0, 0.1009, 0], ["Y", "8b", 0.1876, 0.3972, 0.0666], ["P", "4a", 0, 0.3196, 0.6537], ["S", "4a", 0, 0.2792, 0.2023], ["S", "4a", 0, 0.4684, 0.8038], ["S", "8b", 0.1589, 0.2426, 0.7804], ["S", "8b", 0.1636, 0.0222, 0.2827]], "relaxed_in": "r²SCAN", "starting_structure": "a calculated one from the Alexandria database"}, "ground_state": {"method": "r²SCAN", "program": "dft", "energy_above_hull_meV_per_atom": 108, "band_gap_eV": 1.88, "magnetic_order": "none"}, "notes_on_the_results": {"notes": ["With 2% less and more volume (steps of 0.02 in ln V), and the shape and atoms relaxed, the pressure changes by +1.10 and −1.02 GPa, which is a bulk modulus of 53.2 GPa. Each 1% of volume changes a by 0.25%, b by 0.35% and c by 0.40%.", "The r²SCAN gap changes by −9 meV when squeezed and by +15 meV when stretched, so dE/d ln V is 0.60 eV and dE/dP is −11.3 meV per GPa. The two sides differ, so that slope is rough.", "The least direct gap changes by −47 meV when squeezed and by +47 meV when stretched, so its dE/d ln V is 2.36 eV and its dE/dP is −44.4 meV per GPa.", "A slope of under 1 eV in the volume is within the method's error, so even its sign is unsure."]}, "run_times": {"this_property": ["r²SCAN relaxation in a fixed cell, 6 runs (20 atoms, 90 k-points): from 15 s (4 steps) to 62 s (6 steps) on 16 vCPUs, summing to 2.8 min.", "r²SCAN single point with band energies, 3 runs (20 atoms, 24 k-points): from 12 s (bands at 33 k-points) to 18 s (bands at 27 k-points) on 16 vCPUs (Intel Xeon), summing to 43 s.", "Together these used 56 vCPU-minutes."]}}